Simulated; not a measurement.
{"formula": "Y13In2", "space_group": "P-1", "property": "electric field gradients and quadrupole couplings", "method": {"name": "r²SCAN", "program": "dft", "known_error": "In our tests on 74 crystals, none a known magnet or with a U, 83 quadrupole couplings lay typically 10% from the measured ones, but small ones can be far off, and in four salts with nearly degenerate d orbitals Fe's Mössbauer splittings were mostly 1.6 to 3 times too large."}, "notes": ["The gradients are for atoms at rest. Vzz is the tensor's principal value of largest size. A coupling is the size of eQVzz/h, for the isotope's tabulated quadrupole moment Q (Stone, IAEA, INDC(NDS)-0833, 2021). A site's number counts its element's sites in the structure's order.", "Spin–orbit coupling is left out, which can move the gradients at and beside In. In our tests it moved some heavy elements' by next to nothing, and Bi's in Bi₂Se₃ by over half.", "The gradients are those of the magnetic state, whose order, uneven filling of the orbitals or slight distortion can give a site a gradient or an asymmetry that the structure's symmetry forbids. Where it makes a site's atoms differ, the largest is given. An NQR line leaves out the hyperfine field of that order, which would split it.", "The remaining notes are on the crystal's structure and ground state.", "r²SCAN can give a metal moments that are too large, or that the real one lacks, and can choose the wrong order."], "caution": "Some of these results are doubtful; see the notes after them.", "values": {"sites": {"Y1": {"Vzz_1e21_V_per_m2": -5.68, "asymmetry": 0.7}, "Y2": {"Vzz_1e21_V_per_m2": 3.48, "asymmetry": 0.36}, "Y3": {"Vzz_1e21_V_per_m2": -2.77, "asymmetry": 0.11}, "Y4": {"Vzz_1e21_V_per_m2": -1.53, "asymmetry": 0.99}, "Y5": {"Vzz_1e21_V_per_m2": -2.26, "asymmetry": 0.41}, "Y6": {"Vzz_1e21_V_per_m2": -1.47, "asymmetry": 0.64}, "Y7": {"Vzz_1e21_V_per_m2": -2.39, "asymmetry": 0.47}, "In": {"Vzz_1e21_V_per_m2": -4.5, "asymmetry": 0.51, "Vzz_axis": "at 65° to its shortest bond (to Y)", "isotope": "115In", "quadrupole_coupling_size_MHz": 83.9, "highest_NQR_line_MHz": 13.7}}}, "structure": {"cell": {"a": 6.775, "b": 8.631, "c": 9.027, "alpha": 66.33, "beta": 79.07, "gamma": 82.95}, "sites": [["Y", "1a", 0, 0, 0], ["Y", "2i", 0.1192, 0.4841, 0.735], ["Y", "2i", 0.2022, 0.2263, 0.1507], ["Y", "2i", 0.253, 0.9426, 0.5768], ["Y", "2i", 0.305, 0.6575, 0.9707], ["Y", "2i", 0.3638, 0.4127, 0.3909], ["Y", "2i", 0.4891, 0.1472, 0.7912], ["In", "2i", 0.0591, 0.7702, 0.3756]], "relaxed_in": "r²SCAN", "starting_structure": "a calculated one from the Alexandria database"}, "ground_state": {"method": "r²SCAN", "program": "dft", "energy_above_hull_meV_per_atom": 54, "magnetic_order": "antiferromagnetic", "kind_of_order_is_decided_in_this_method": false}, "notes_on_the_results": {"notes": ["By Löwdin's projections, In's p orbital along the axis of Vzz holds 0.94 electrons, and the two across it 0.91 each on average. These counts move charge from anions to cations, so they compare only between sites with like neighbours, and to about 0.03 electron. In our tests an imbalance of under 0.2 electron followed the gradient poorly.", "At Y1, Y2, Y3, Y4, Y5, Y6 and Y7, a coarser mesh of k-points may change the gradient by up to a quarter, or by 0.04 × 10²¹ V/m² where it is small.", "Where the asymmetry is near 1, Vzz's sign and axis say little.", "The remaining notes are on the crystal's structure and ground state.", "The magnetic order is undecided, since the lowest states are too close to rank with confidence."]}, "run_times": {"this_property": ["r²SCAN single point with electric field gradients, 2 runs (30 atoms, spin-polarised): 3.5 min (60 k-points) and 7.0 min (120 k-points) on 16 vCPUs (AMD EPYC).", "r²SCAN single point (30 atoms, 108 k-points, spin-polarised): 7.2 min on 16 vCPUs (AMD EPYC).", "Together these used 4.7 vCPU-hours."]}}